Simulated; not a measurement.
{"formula": "Gd4Fe4O11", "space_group": "P1", "property": "magnetic ordering temperature, exchange couplings and magnons", "method": {"name": "r²SCAN linear response, with a classical Monte Carlo", "program": "The DFT code and UppASD 6.0.2", "known_error": "On insulators it came within a fifth of the measured ordering temperature for 10 of 16 in our first test, but within a quarter for only 3 of 11 in a second, where it gave 0.5 to 5 times the measured one."}, "notes": ["These values belong to the calculated collinear order, which may well not be the real one, and another order would have others.", "The spins are turned slightly, with all the electrons free to relax, and the energy is mapped on E = −Σ J e·e over pairs of unit vectors, so a positive J favours parallel spins.", "The response is on a k-mesh of 108 points, with 202 empty bands and a smearing of 0.05 eV.", "The response leaves out the U with which the crystal was relaxed.", "The model leaves out anisotropy, which can hold a collinear order against a small gain.", "The Curie–Weiss temperature is much rougher than an ordering temperature, and can have the wrong sign where couplings compete.", "A coupling's neighbours are the number of such pairs that an atom of its first site has, on average.", "For Cr, Mn, Fe and Ni, r²SCAN's couplings are about 1.1 to 1.7 times too strong (judging by Alaei et al., arXiv:2504.15764). Classical spins order too low, which partly hides that in the temperature.", "An element's sites are numbered as they come in the structure.", "The remaining notes are on the crystal's structure and ground state.", "In our tests on oxides, the gap in r²SCAN with a U missed measured ones by 0.5 eV on average, and was about as often too wide as too narrow.", "r²SCAN+U can choose the wrong magnetic order, or give one to a crystal that really has none."], "caution": "Some of these results are doubtful; see the notes after them.", "structure": {"cell": {"a": 5.378, "b": 5.71, "c": 7.634, "alpha": 90.48, "beta": 91.02, "gamma": 91.51}, "sites": [["Gd", "1a", 0, 0, 0], ["Gd", "1a", -0.0006, 0.8689, 0.4959], ["Gd", "1a", 0.4892, 0.3489, 0.5011], ["Gd", "1a", 0.5314, 0.5053, 0.9839], ["Fe", "1a", -0.0128, 0.4225, 0.2463], ["Fe", "1a", 0.01, 0.4332, 0.7467], ["Fe", "1a", 0.5135, 0.9585, 0.2358], ["Fe", "1a", 0.5007, 0.9286, 0.7463], ["O", "1a", 0.1122, 0.4062, 1.0007], ["O", "1a", 0.1714, 0.129, 0.3035], ["O", "1a", 0.2004, 0.1297, 0.6971], ["O", "1a", 0.3102, 0.6295, 0.682], ["O", "1a", 0.3932, 0.887, 0.9954], ["O", "1a", 0.5976, 0.9648, 0.497], ["O", "1a", 0.6244, 0.3023, 0.217], ["O", "1a", 0.7014, 0.233, 0.8002], ["O", "1a", 0.8132, 0.7543, 0.1953], ["O", "1a", 0.8105, 0.7394, 0.8001], ["O", "1a", 0.8978, 0.471, 0.5025]], "relaxed_in": "r²SCAN+U (U = 2.5 eV on Fe)", "starting_structure": "a calculated one from the Open Quantum Materials Database"}, "values": {"curie_temperature_K": null, "mean_field_temperature_K": 642, "curie_weiss_temperature_K": -222, "model_keeps_the_order": false, "magnon_bandwidth_meV": null, "mean_spins_with_what_they_induce_μB": {"Gd1": 6.99, "Gd2": 7.0, "Gd3": 7.0, "Gd4": 6.98, "Fe1": 3.83, "Fe2": 4.69, "Fe3": 3.84, "Fe4": 4.69}, "chief_couplings": [{"pair": "Gd3–Fe3", "distance_Å": 3.01, "neighbours": 1, "spins": "opposed", "J_meV": -7.6}, {"pair": "Gd4–Fe4", "distance_Å": 3.04, "neighbours": 1, "spins": "opposed", "J_meV": -6.3}, {"pair": "Gd1–Fe1", "distance_Å": 3.05, "neighbours": 1, "spins": "parallel", "J_meV": -4.6}, {"pair": "Gd3–Fe4", "distance_Å": 3.06, "neighbours": 1, "spins": "parallel", "J_meV": -5.9}, {"pair": "Gd1–Fe2", "distance_Å": 3.15, "neighbours": 1, "spins": "opposed", "J_meV": -3.1}, {"pair": "Gd2–Fe2", "distance_Å": 3.15, "neighbours": 1, "spins": "parallel", "J_meV": -3.7}, {"pair": "Gd2–Fe1", "distance_Å": 3.17, "neighbours": 1, "spins": "opposed", "J_meV": -7.5}, {"pair": "Gd3–Fe1", "distance_Å": 3.34, "neighbours": 1, "spins": "parallel", "J_meV": -8.1}, {"pair": "Fe3–Fe4", "distance_Å": 3.74, "neighbours": 1, "spins": "opposed", "J_meV": -32.8}, {"pair": "Fe3–Fe4", "distance_Å": 3.9, "neighbours": 1, "spins": "opposed", "J_meV": -25.5}, {"pair": "Fe2–Fe4", "distance_Å": 3.82, "neighbours": 1, "spins": "opposed", "J_meV": -40.5}, {"pair": "Fe2–Fe4", "distance_Å": 3.92, "neighbours": 1, "spins": "opposed", "J_meV": -29.4}, {"pair": "Fe2–Fe4", "distance_Å": 3.96, "neighbours": 1, "spins": "opposed", "J_meV": -34.8}, {"pair": "Fe2–Fe4", "distance_Å": 3.99, "neighbours": 1, "spins": "opposed", "J_meV": -29.5}, {"pair": "Fe1–Fe2", "distance_Å": 3.82, "neighbours": 1, "spins": "opposed", "J_meV": -32.6}, {"pair": "Fe1–Fe2", "distance_Å": 3.82, "neighbours": 1, "spins": "opposed", "J_meV": -16.6}]}, "ground_state": {"method": "r²SCAN+U", "program": "dft", "energy_above_hull_meV_per_atom": 94, "magnetic_order": "ferrimagnetic", "kind_of_order_is_decided_in_this_method": false}, "notes_on_the_results": {"notes": ["In this calculation it is an insulator, with a gap of 0.15 eV. That is judged on a k-mesh, between whose points so narrow a gap may close.", "All of one atom's couplings add up to: Gd1 +3.58, Gd2 +3.83, Gd3 +0.39, Gd4 +2.13, Fe1 +92.5, Fe2 +191, Fe3 +106, Fe4 +203 meV. In such a sum each counts as positive where it favours this order. The model fades them out between 7 and 14 Å, and each sum is of the faded ones, though the chief couplings are given whole. Couplings that aren't listed change these sums markedly. In the model, parallel spins lie 81 meV per spin above this order, with the structure held.", "Cooled in UppASD, the model ends in a spiral or canted state, 0.18 meV per spin below this order. That gain is 0.5% of the cooled state's energy. In that state the Gd3–Fe3 pairs at 3.01 Å that are opposed in this order have a mean cosine of −0.27, and the Gd3–Fe1 pairs at 3.34 Å that are parallel in this order have a mean cosine of −0.10.", "In a classical Monte Carlo (UppASD) the cooled state orders at 413 K, against 642 K in mean field. Since that state isn't the collinear order that was calculated, only the mean-field figure, which is nearly the same for both, is given as a value.", "With the same couplings, quantum spins that all had one S would have mean-field and Curie–Weiss temperatures (S + 1)/S times as large as these classical ones. But the model's moments differ in size, and if the real spins do too, no such factor holds.", "The remaining notes are on the crystal's structure and ground state.", "The crystal's relaxation moved far from the starting structure.", "The lowest calculated mixture of competing phases rests on the fitted energy of Fe, with which that metal's compounds are usually off by 0.1 eV for each of its atoms, and seldom by over 0.3. Alloys and other metal-rich compounds of Fe are left out in r²SCAN+U, and one of them might lower the mixture.", "The magnetic order is undecided, since the lowest states are too close to rank with confidence. Its opposed Gd and Fe moments are equal, as in an antiferromagnet, and it counts as ferrimagnetic only because no symmetry relates their sites."]}, "run_times": {"this_property": ["r²SCAN single point (19 atoms, 64 k-points, spin-polarised, light settings): 81 s on 16 vCPUs (Intel Xeon).", "r²SCAN single point with exchange couplings (19 atoms, 108 k-points, spin-polarised): 11 min on 32 vCPUs (AMD EPYC).", "UppASD, classical Heisenberg Monte Carlo temperature scan with the model's ground state (8 spins and 1,536 couplings per cell, supercells of some thousands of spins): 44 s on 16 vCPUs (AMD EPYC).", "Together these used 6.5 vCPU-hours."]}}